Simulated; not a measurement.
{"step": "Si2H6* → SiH3SiH2* + H*", "covered_by": "PF3*, 7 in the cell, or 4.4 a nm²", "face": "MnP-type RhSi(011)", "about": "Part of a network of reactions for the thermal atomic layer deposition of RhSi on itself. The slab was cut from the crystal at rev-vdW-DF2's lattice (a = 5.570, b = 3.107, c = 6.393 Å), and is 7.0 Å thick, with its lowest 50% of atoms held and Si outermost. In rev-vdW-DF2 it had the lowest surface energy of 38 endings of 9 low-index faces that aren't polar, each in its smallest cell, at chemical potentials midway between those of the film's equilibria with its two neighbouring solids. In rev-vdW-DF2's tests of this slab with Cl, CO and an adatom, a finer k-mesh than the energies' moved an energy of adsorption by up to 0.02 eV (1.2%), and more held layers by 0.05 eV (3.8%), where the percentages are of those energies' mean size. The film is taken to be this form of the crystal, though it may grow in another, or be amorphous.", "method": "Plane-wave PAW DFT in our DFT code. rev-vdW-DF2 made the structures and vibrations, from starts that learned potentials proposed, and r²SCAN+rVV10, optB88-vdW and RPBE are single points on those structures. optB88-vdW is close kin to rev-vdW-DF2, so their agreement shows little. RPBE has no dispersion, so it binds large fragments too weakly, to the slab and to each other. A star marks what is adsorbed. Energies are electronic, with no zero-point energy unless they say so. PET-MAD ran with D3 dispersion. The slab is Rh48Si48, with its lowest 48 atoms held, in a cell of 1.58 nm² by 25 Å, with a dipole correction. Its k-mesh is 2×2 shifted for structures and 2×2 shifted for energies, which are extrapolated from a Gaussian smearing of 0.2 eV. Each energy had a search for lower electronic states. rev-vdW-DF2's also tested for a magnet, and the other methods have spin only where it found one. In a bond or a structure the slab's atoms are marked (s) and the layer's (l), and z is from the slab's highest atom under the layer alone. Atoms count as bonded within 1.22 times the sum of their covalent radii plus 0.1 Å, and hollows of different stacking aren't told apart. Wavenumbers are with the slab held still, so by the reduced mass the stretch of a bond to one of its atoms is too low, by up to about half where that atom is much the lighter. The layer is held still too, so the stretch of a heavy atom's bond to one of its light atoms can be several times too low. The layer's copies are spectators, and whatever the equation names is added to them. Every structure has that same count, which stay whole on the slab but are arranged anew, and its energy is taken against the layer alone, as its own search arranged it, which needn't be the lowest way. What is added can squeeze the spectators into the rest of a small cell, which can cost more than on a wide face at this coverage. Only a metal atom that is added, bare or in a complex, may bond to spectators, and not if one of its ligands is their like. Any other bond to one counts as another species, and so as another step. Whether such a layer would form, or last at a process's temperature, isn't tested here. Each reactant and product is at its lowest found, in a cell of its own with the whole layer. But Si2H6* was sought by landing the free molecule, so a lower form may lie behind a barrier. A path may pass through such a form, and the values still count from the given one.", "the_layer_alone_in_rev-vdW-DF2": {"copies_by_their_bonds": {"P to 1 Rh": 7}}, "search": "The learned potential PET-MAD began 18 scans and 40 guesses with the bonds half made, tried tops in 80 further arrangements of the spectators, and refined the lowest. A further search put DFT's top on the clean face among the spectators. DFT tried only the lowest few paths, and a lower one may exist. Moves between sites, of the spectators too, are taken to be faster than the step.", "known_errors": ["Against 15 barriers of small molecules on Ru, Rh, Ir and NiAl, derived from measurements (three are those of functionals that match molecular beams, one of them RPBE), the mean absolute error was 0.41 eV (46% of the mean size) in rev-vdW-DF2, 0.50 (55%) in r²SCAN+rVV10, 0.35 (39%) in optB88-vdW and 0.16 (18%) in RPBE. On average rev-vdW-DF2 put the 7 from the gas 0.56 eV (77%) too low, the 5 splittings on the surface 0.29 eV (31%) too low and the 3 recombinations 0.28 eV (22%) too high. In rev-vdW-DF2, 29 differences between them of over 0.2 eV (0.87 on average) were 58% off, and 86% had the right sign. So rev-vdW-DF2 missed our pass mark (0.2 eV and 25%, with differences under 50% off and 85% right in sign). RPBE met it. Trends between faces are barely tested. No measured case had a halogen, a precursor or a large ligand, or was on Mo or a silicide.", "That check is of clean faces. Among spectators only two values were checked, water's binding among O on Ru and CO's barrier to burning among O on Rh (with 0.44 of a layer, against the measured 0.5), and the mean absolute error was 0.18 eV (20% of the mean size) in rev-vdW-DF2, 0.33 (37%) in r²SCAN+rVV10, 0.18 (21%) in optB88-vdW and 0.27 (30%) in RPBE. These are too few for a pass.", "A lower arrangement may exist. A fragment that is no step's reactant has seldom had such a start.", "Of 161 random states and tops on covered faces, a search twice as long from another seed found one lower by over 0.1 eV for 29 (18%), by 1.12 eV at most, and only a higher one for 25. It found one for 1 of the 2 that had none.", "In 14 random cases with no spin in the narrower cells, VASP's r²SCAN+rVV10 gave the saddles' heights over their two ends within 0.008 eV of this program's on average (1.0% of their mean size), and 0.04 eV at worst."], "outcome": "The top is a saddle that was converged on DFT's forces, with a negative curvature along its mode. DFT relaxations from its two sides gave the structures before and after it. Those could stop at 0.05 eV/Å, so either may be a shelf and no true minimum.", "top_above_the_reactants_eV": {"covered": {"rev-vdW-DF2": 0.12, "r²SCAN+rVV10": -0.05, "optB88-vdW": 0.27, "RPBE": 0.83, "range": "0.88 eV, 277% of their mean size (0.32 eV without RPBE)"}, "clean": {"rev-vdW-DF2": 0.34, "r²SCAN+rVV10": 0.38, "optB88-vdW": 0.32, "RPBE": 0.35}}, "top_above_the_free_molecule_eV": {"covered": {"rev-vdW-DF2": -0.21, "r²SCAN+rVV10": -0.39, "optB88-vdW": -0.21, "RPBE": 1.02, "range": "1.41 eV, 308% of their mean size (0.18 eV without RPBE)", "signs": "differ, but only by RPBE's"}, "clean": {"rev-vdW-DF2": -0.94, "r²SCAN+rVV10": -1.07, "optB88-vdW": -0.76, "RPBE": 0.11}}, "top_above_the_products_eV": {"covered": {"rev-vdW-DF2": 0.47, "r²SCAN+rVV10": 0.63, "optB88-vdW": 0.49, "RPBE": 0.32, "range": "0.31 eV, 65% of their mean size (0.16 eV without RPBE)"}, "clean": {"rev-vdW-DF2": 1.0, "r²SCAN+rVV10": 1.16, "optB88-vdW": 1.06, "RPBE": 1.12}}, "reaction_energy_eV": {"covered": {"rev-vdW-DF2": -0.36, "r²SCAN+rVV10": -0.68, "optB88-vdW": -0.22, "RPBE": 0.51, "range": "1.19 eV, 269% of their mean size (0.46 eV without RPBE)", "signs": "differ, but only by RPBE's"}}, "rise_of_the_top_from_the_clean_face_eV": {"rev-vdW-DF2": 0.73, "r²SCAN+rVV10": 0.68, "optB88-vdW": 0.55, "RPBE": 0.91, "range": "0.36 eV, 50% of their mean size (0.18 eV without RPBE)", "signs": "agree"}, "rates": {"about": "By transition-state theory, at kT/h over the highest in free energy of the top and the two sides, with no tunnelling, diffusion or count of equivalent paths. Where two fragments meet, a constant is per site, and is to be multiplied by both coverages. The adsorbate's atoms vibrate harmonically on a rigid slab, with imaginary modes and those under 50 cm⁻¹ raised to that, which understates the entropy of what is loosely bound. They leave out the layer's own vibrations and the entropy of its arrangements.", "°C": [200, 300, 400], "forward": {"rev-vdW-DF2_zero_point_change_to_the_top_eV": -0.04, "rev-vdW-DF2_prefactor_over_the_top_at_300_°C_per_s": "1.1e+11", "log10_rate_constant_per_s": {"rev-vdW-DF2": [10.3, 10.4, 10.5], "r²SCAN+rVV10": [12.0, 11.8, 11.7], "optB88-vdW": [8.7, 9.1, 9.4], "RPBE": [2.7, 4.1, 5.1], "range": [9.3, 7.7, 6.6], "range_without_RPBE": [3.3, 2.7, 2.3]}}, "backward": {"rev-vdW-DF2_zero_point_change_to_the_top_eV": -0.07, "rev-vdW-DF2_prefactor_over_the_top_at_300_°C_per_s": "9.5e+12", "log10_rate_constant_per_s": {"rev-vdW-DF2": [8.6, 9.4, 10.0], "r²SCAN+rVV10": [6.9, 8.0, 8.8], "optB88-vdW": [8.4, 9.2, 9.8], "RPBE": [10.2, 10.7, 11.1], "range": [3.3, 2.7, 2.3], "range_without_RPBE": [1.7, 1.4, 1.2]}}, "from_the_gas": {"about": "Of an ideal gas that is trapped at every collision, and then either leaves or takes this step, on 15 sites a nm². It assumes a free way to where the path begins, which may be a ready hole in the layer, so the real chance may be orders of magnitude lower.", "collisions_per_site_and_s_at_10_Pa": [10000.0, 9300.0, 8600.0], "log10_chance_per_collision_if_the_way_in_is_free": {"rev-vdW-DF2": [-2.2, -2.5, -2.7], "r²SCAN+rVV10": [-0.5, -0.9, -1.3], "optB88-vdW": [-2.3, -2.5, -2.7], "RPBE": [-15.3, -13.3, -11.9], "range": [14.8, 12.4, 10.6], "range_without_RPBE": [1.8, 1.6, 1.4]}}}, "in_rev-vdW-DF2": {"apart": {"Si2H6*": "it lies clear of the slab", "H*": "H to 1 Si", "SiH3SiH2*": "Si to 1 Rh and 1 Si; H to 1 Si"}, "along_the_path": {"before": {"eV_against_the_top_on_the_structures_mesh": -0.1, "parting_Si1–H2_Å": 1.55, "bonded": "H to 1 Rh"}, "top": {"eV_against_the_top_on_the_structures_mesh": 0.0, "parting_Si1–H2_Å": 1.8, "bonded": "Si to 1 Rh and 1 Si; H to 1 Rh"}, "after": {"eV_against_the_top_on_the_structures_mesh": -0.24, "parting_Si1–H2_Å": 2.56, "bonded": "Si to 1 Rh and 1 Si; H to 2 Rh; H to 1 Si"}}, "at_the_top": {"bonds_to_the_slab_Å": {"Si1–Rh(s)": [2.49], "Si1–Si(s)": [2.86], "H2–Rh(s)": [1.68]}, "own_bonds_Å": {"Si1–H2": 1.8, "Si1–H3": 1.53, "Si1–H4": 1.5, "Si1–Si5": 2.38, "Si5–H6": 1.49, "Si5–H7": 1.49, "Si5–H8": 1.49}, "bader_charge_e": 0.21, "bader_charges_e": {"Si1": 1.52, "H2": -0.27, "H3": -0.62, "H4": -0.62, "Si5": 2.08, "H6": -0.62, "H7": -0.63, "H8": -0.63}, "work_function_eV": {"the_layer_alone": 5.37, "with_it": 5.15}, "wavenumbers_cm-1": "83i 63 84 144 186 213 330 410 431 489 503 637 714 737 844 881 919 926 1650 1931 2070 2156 2178 2206", "to_the_nearest_spectators_Å": ["H3–F(l) 2.40", "H3–F(l) 2.54", "H6–F(l) 2.87"], "structure_Å": "Si1 0.00 0.00 2.12; H2 -1.23 0.63 0.96; H3 0.59 -1.41 2.19; H4 1.18 0.89 2.40; Si5 -1.29 0.20 4.10; H6 -2.58 0.90 3.89; H7 -0.42 1.01 5.01; H8 -1.51 -1.15 4.69; Rh(s) -0.24 0.27 -0.34; Si(s) 0.54 -1.91 0.07; F(l) 0.04 -3.58 3.04; F(l) 2.76 -2.60 2.75; F(l) -5.04 1.87 2.77"}}, "notes": ["Si2H6* is bound differently on the clean face (Si to 2 Rh and 1 Si (×2); H to 1 Rh (×2)), so the two faces' values are of unlike states.", "Where a top lies below the reactants or the products, the barrier is only the rise to the higher of those.", "In RPBE the reactant lies above the free molecule at this structure, so barriers and rates from that state mean little there."], "doubts": ["The barrier to getting through the layer from the gas has no estimate here, and may be what limits this step.", "Some of these results are doubtful; see the notes after them."], "notes_on_the_results": {"doubts": ["In rev-vdW-DF2 1 of 6 starts of Si2H6* didn't stay as they were. The lowest of those became SiH3SiH2* + H*, 0.99 eV above the given state, which may be short-lived.", "In rev-vdW-DF2 4 of 6 starts of Si2H6* on the clean face didn't stay as they were. The lowest of those became SiH3SiH2* + H*, 0.06 eV above the given state, which may be short-lived.", "In rev-vdW-DF2 1 of 5 starts of SiH3SiH2* didn't stay as they were. The lowest of those bonded to a spectator, or changed or pushed off one, 0.23 eV below the given state, which may be short-lived."]}, "run_times": ["a search for a fragment's layers with the learned potential PET-MAD (144 atoms): 4,945 s on 16 vCPUs (AMD EPYC).", "anneals by molecular dynamics, and relaxations with a learned potential, and not DFT (124 atoms): 67 s on one shared H100.", "relaxations with a learned potential, and not DFT (124 atoms): 1 s on one shared H100.", "rev-vdW-DF2 relaxation of a slab in our DFT code, 5 runs (124 atoms): 134 to 338 s each on 16 vCPUs (AMD EPYC, Intel Xeon).", "rev-vdW-DF2 single point on a slab in our DFT code, with a search for lower electronic states, 3 runs (124 to 132 atoms): 97 to 1,343 s each on 16 vCPUs (AMD EPYC, Intel Xeon).", "a search for a fragment's poses with the learned potential PET-MAD (104 atoms): 358 s on 16 vCPUs (AMD EPYC).", "a search for a step's saddles with the learned potential PET-MAD, 3 runs (104 to 132 atoms): 1,731 to 3,076 s each on 16 vCPUs (AMD EPYC).", "a search for a fragment's poses among spectators with the learned potential PET-MAD (132 atoms): 666 s on 16 vCPUs (Intel Xeon).", "rev-vdW-DF2 search for a saddle and its ends in our DFT code, with the learned potential PET-MAD choosing the steps, 3 runs (132 atoms): 390 to 916 s each on 16 vCPUs (AMD EPYC).", "r²SCAN+rVV10 single point on a slab in our DFT code, with a search for lower electronic states, 2 runs (124 to 132 atoms): 180 to 198 s each on 16 vCPUs (AMD EPYC).", "optB88-vdW single point on a slab in our DFT code, with a search for lower electronic states, 2 runs (124 to 132 atoms): 60 to 85 s each on 16 vCPUs (AMD EPYC, Intel Xeon).", "RPBE single point on a slab in our DFT code, with a search for lower electronic states, 2 runs (124 to 132 atoms): 39 to 77 s each on 16 vCPUs (AMD EPYC, Intel Xeon).", "rev-vdW-DF2 force constants of an adsorbate by finite differences in our DFT code, 2 runs (132 atoms): 475 to 1,530 s each on 16 vCPUs (AMD EPYC, Intel Xeon)."]}